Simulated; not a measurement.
{"film": "amorphous In–Ga–Zn oxide (In:Ga:Zn = 2:1:3)", "defect": "one F in place of an O", "series": "F atoms in place of O in amorphous In–Ga–Zn oxide (In:Ga:Zn = 2:1:3), from site to site", "method": "Plane-wave PAW DFT in our DFT code, at the one k-point (¼, ¼, ¼) and at the film's own fixed lattice. r²SCAN found the structures, with the middle of a smooth cutoff at 330 eV in the searches and then at 540 eV. HSE06, DD-PBE0 and HISS are single points at those structures, at 510 eV. DD-PBE0 has 1/ε∞ = 0.26 of exact exchange, by the film's calculated ε∞, and HISS is a double range-separated hybrid. An even number of electrons was relaxed without spin, and then tested for a lower magnetic state in r²SCAN, but not in the hybrids. \"HSE06, relaxed\" is no single point, but has each structure converged again in HSE06. At each charge DFT relaxed starting structures about the site. Where a first round of those gave a form of the wanted sort, with an even number of electrons, a learned potential proposed more. The lowest form of that sort was taken, which needn't be the lowest in the cell. Where hops were searched, it then settled, step by step, into any lower minimum that it reaches with its charge kept, either over less than 0.2 eV or, if that minimum is no hop away, by a way no higher than its lowest hop. The film wasn't annealed about it. At +1 it's the ion F⁻ at the chosen O's site, or within 2.5 Å of it. At −1, r²SCAN searched for a form that traps two further electrons on metals, of which one lies within 4.2 Å of that site or of the ion. Where there is none, or the level (+1/−1) lies over the conduction edge, it's a shallow donor as far as this search shows, and any such trap is at most metastable. Its starts had the ion at or beside its site, so that form and level are for an ion that has had no time to diffuse away. Parting into a neutral vacancy and a distant ion is often lower, and is estimated apart, where both were calculated. That adds the vacancy's formation energy to that of the added ion that is its cell's lowest in r²SCAN, with no interaction or barrier. Charge 0 wasn't searched, since all three traps of one electron that we tested gave it to the band in a larger cell. A formation energy has the Fermi level at the same method's conduction edge, counts F from ½F₂ and O from ½O₂ at rest, and has Kumagai and Oba's correction for a charge's images. A level (q/q′) is the Fermi level at which those charges' lowest forms tie. Unless they say otherwise, levels are counted from the same method's conduction edge in the perfect cell, with its atoms at rest, so a positive one is in the band. The valence edge is that cell's highest filled level, and a level under it means that the holes would rather be in the band. Two charges' forms may lie at different places, and what is calculated from both then includes the energy of that move. The edges are from a 2×2×2 mesh through Γ. Electrons that spread over more than a quarter of the atoms are the band's, and give no value. Atoms' charges and spins, lengths and harmonic wavenumbers are r²SCAN's, the last with all but the defect's own atoms held. A free energy adds the ideal gases, those atoms' modes and an O₂'s spin states, less the chosen O's three modes for each O of the film that those atoms include or replace, and no other change in the film's vibrations or edges. To see whether the glass itself had relaxed, each of r²SCAN's forms was undone and relaxed, which can miss a gain. A form one hop away wasn't, and may include one. It's the end of a hop that was recorded, and others may end lower. In, Ga and Zn count as bonded to O, F or N within 2.65, 2.35 and 2.5 Å, and to Cl within 0.35 more. Two anions are bonded within 2.1 Å, or 2.3 with Cl. A metal's count of O leaves out an added O₂. Its bond to O is broken or made if it passes that length by 0.15 Å on both sides. Coordinates are in Å from the middle of the defect's anions, or from the O that has most of a lone hole, as are a form's distances to the chosen site and to other forms. The film's change leaves out any atom that is added or taken out, with its bonds.", "film's_making": "The film is modelled by 7 cubic, periodic and stoichiometric cells of 162 atoms, with no surface and no hydrogen of their own. A learned potential cooled each from a melt, at 10 K/ps from 1,900 to 700 K, at no pressure. 3 more of this film's cells were dropped for beginning to crystallise. r²SCAN relaxed the cells to zero pressure, though a cube keeps a shear stress of about 1 GPa, and aged them: it put a vacancy (neutral, and +2) or a proton at each O, or a hydride beside each metal atom, relaxed, undid that and relaxed again, and kept any form that was over 0.04 eV lower with no O–O or metal–metal bond. A wider search can still find lower ones. A sputtered or ALD film isn't made so, and its structure may differ.", "known_errors": "At 30 sites of ten such defects in three compositions, r²SCAN's search was repeated with up to twice the starts and other random shakes. Of their 55 forms, 51 kept their energy within 0.05 eV. The other four differed by 0.3 to 0.5 eV (20 to 35% of r²SCAN's mean gap), two each way, so a search can miss a lower form. The two that fell were among the five traps beside F or Cl, so the level (+1/−1) may well be too high, there by 0.15 eV. In cells four times as large, relaxed again in r²SCAN at the lower cutoff and with no new search, 55 formation energies moved by 0.13 eV, and 39 levels by 0.12 (root mean squares; both about 9% of that gap). Those of charged added O, of two holes and of two trapped electrons moved by up to 0.5. At the same structures, 16 r²SCAN levels differed in VASP by 0.04 eV, and 47 formation energies by 0.08 (root mean squares; 3 and 6% of that gap). From each method's conduction edge, 27 two-electron levels of added O, and of N, F or Cl in an O's place, lay on average 0.60 eV higher in r²SCAN than in the RPA with G₀W₀'s edge, and 0.42 higher in HSE06 (20 and 14% of G₀W₀'s gap). DD-PBE0's and HISS's differed from the RPA's by 2 and 4% of it (root mean squares).", "lab_check": "No energy or level of this defect in an amorphous film was compared with a measurement, so those and their trends with composition are unchecked. In crystals, the enthalpies of making ZnF₂ and GaF₃ from their metals' oxides and F₂, with O₂ given off, were compared with measured ones, at 298 K and with r²SCAN's harmonic modes. HSE06's were 2.5% off (0.05 eV for each F; a root mean square), within our bar of 0.2 eV, r²SCAN's and DD-PBE0's 3%, and HISS's 6%. In crystalline In₂O₃ and ZnO, r²SCAN's search found no form that traps further electrons. That agrees with measured films of In₂O₃ and (Mg,Zn)O, in which F is a shallow donor, though most of their F gives no carrier. HSE06's gap of amorphous InGaZnO₄ is 21% under measured ones, and DD-PBE0's and HISS's are 8 to 9% over.", "cell": {"atoms": "In24 Ga12 Zn36 O90", "side_Å": 12.69, "film's_density_g/cm³": 6.06}, "site": "cell 3, site 121 (In2Zn2), an O that was chosen at random, apart from its cell's others", "that_O_in_the_perfect_film": {"its_metals_(and_how_many_O_each_has)": "Zn at 1.98 Å (4 O), Zn at 2.02 Å (4 O), In at 2.07 Å (4 O), In at 2.23 Å (6 O)", "Bader_charge_e": -1.29, "electron's_potential_energy_over_the_mean_at_O_eV": -0.15, "atoms_within_3.5_Å_of_it_xyz": "O 0.00 0.00 0.00; Zn -0.50 -1.90 -0.23; Zn 0.48 0.99 -1.70; In -1.50 0.62 1.28; In 2.16 -0.43 0.35; O 1.95 -0.35 -1.91; O 1.34 -2.45 0.44; O 0.95 2.67 -0.79; O -2.24 -2.07 0.57; O -3.17 0.42 -0.09; O 0.03 -2.76 -1.83; O -1.09 -0.10 3.14; O 1.76 2.14 1.90; O -0.90 1.21 -3.01; O -1.31 2.66 1.60; O 2.23 -0.56 2.48; Zn -2.58 1.18 -1.97"}, "cell's_gap_eV": {"r²SCAN": 1.1, "HSE06": 2.27, "DD-PBE0": 3.06, "HISS": 3.16, "HSE06, relaxed": 2.33}, "calculated_static_permittivity_in_the_correction": 14.4, "charges": [{"charge": "+1", "starting_structures": "26", "it_is": "a fluoride ion", "its_anions": [{"atom": "F", "its_metals_(and_how_many_O_each_has)": "Zn at 2.13 Å (3 O), In at 2.14 Å (3 O), In at 2.40 Å (5 O)", "Bader_charge_e": -0.8}], "from_the_chosen_site_Å": 0.12, "film's_change": {"furthest_move": "Zn by 0.44 Å", "bonds_made": "1 Zn–O"}, "atoms_within_3.5_Å_xyz": "F 0.00 0.00 0.00; Zn -0.46 -2.06 -0.23; In -1.58 0.62 1.31; In 2.34 -0.47 0.27; Zn 0.82 1.20 -2.05; O 1.39 -2.40 0.39; O 2.02 -0.35 -1.91; O 1.03 2.66 -0.79; O -2.16 -2.00 0.56; O -3.09 0.43 -0.15; O -1.02 -0.14 3.08; O -1.22 2.63 1.56; O 0.12 -2.77 -1.87; O 2.32 -0.58 2.38; O 1.86 2.14 1.86; O -0.79 1.22 -3.07; Zn -2.46 1.20 -2.03", "its_own_atoms'_wavenumbers_cm⁻¹": [365, 264, 169], "formation_energy_eV": {"r²SCAN": -0.98, "HSE06": -0.77, "DD-PBE0": -0.43, "HISS": -0.4, "HSE06, relaxed": -0.73}, "of_which_the_images'_correction_in_r²SCAN_eV": 0.12, "to_add_for_a_free_energy_eV": {"against": "1 bar of F₂ and 0.2 bar of O₂", "100 °C": -0.08, "250 °C": -0.11, "400 °C": -0.14}}, {"charge": "−1", "starting_structures": "42, of which 32 shared their charge with a band, or had no bond to hold it", "it_is": "a fluoride ion, with two electrons trapped near it", "its_anions": [{"atom": "F", "its_metals_(and_how_many_O_each_has)": "Zn at 1.93 Å (3 O), Zn at 2.05 Å (3 O), In at 2.27 Å (5 O)", "Bader_charge_e": -0.79}], "trapped_electrons": {"of_the_highest_filled_level": "In with 3 O has 23% (and gains 0.69 e), In with 5 O has 12% (and gains 0.30 e)", "closest_of_those_metals": "In–In at 2.96 Å, against 4.48 in the perfect film"}, "from_the_chosen_site_Å": 0.19, "film's_change": {"furthest_move": "Zn by 2.76 Å", "move_over_0.5_Å": "3 Zn, 1 In and 1 O", "bonds_broken": "3 Zn–O", "bonds_made": "1 Ga–O and 4 Zn–O"}, "atoms_within_3.5_Å_xyz": "F 0.00 0.00 0.00; Zn 0.02 1.70 0.92; Zn -0.70 -1.91 -0.21; In 2.21 -0.53 0.09; O 1.15 -2.37 0.40; O 0.70 2.79 -0.65; O 2.30 -0.74 -1.99; O -2.45 -1.90 0.47; O 2.18 -0.37 2.31; O -0.14 -2.65 -1.86; O -1.65 2.43 1.42; O -1.25 -0.05 3.06; In -2.81 0.53 1.71; O 1.59 2.29 1.83", "its_own_atoms'_wavenumbers_cm⁻¹": [452, 238, 173], "trapped_electrons'_Kohn–Sham_level_from_the_conduction_edge_eV": {"r²SCAN": -0.14, "HSE06": -0.67, "DD-PBE0": -1.38, "HISS": -1.1}, "formation_energy_eV": {"r²SCAN": 1.98, "HSE06": 1.88, "DD-PBE0": 1.56, "HISS": 1.79}, "of_which_the_images'_correction_in_r²SCAN_eV": 0.08, "to_add_for_a_free_energy_eV": {"against": "1 bar of F₂ and 0.2 bar of O₂", "100 °C": -0.07}}], "between_the_charges'_forms_in_r²SCAN_Å": {"+1 and −1": 0.3}, "levels_from_the_conduction_edge_eV": {"(+1/−1)": {"r²SCAN": 1.48, "HSE06": 1.33, "DD-PBE0": 0.99, "HISS": 1.09}}, "stablest_of_these_charges_at_the_conduction_edge,_before_any_hop": {"r²SCAN": "+1", "HSE06": "+1", "DD-PBE0": "+1", "HISS": "+1"}, "those_methods_agree_on_it": true, "formation_energy_of_this_site's_bare_vacancy,_before_any_settling_elsewhere,_by_charge_eV": {"+2": {"r²SCAN": 4.28, "HSE06": 4.55, "DD-PBE0": 5.27, "HISS": 5.65, "HSE06, relaxed": 4.59}, "0": {"r²SCAN": 3.6, "HSE06": 3.33, "DD-PBE0": 3.36, "HISS": 3.74, "HSE06, relaxed": 3.34}}, "energy_of_filling_it_from_½F₂,_with_electrons_at_the_conduction_edge_eV": {"from charge 0 to +1": {"r²SCAN": -4.58, "HSE06": -4.1, "DD-PBE0": -3.79, "HISS": -4.14, "HSE06, relaxed": -4.07}, "from charge +2 to +1": {"r²SCAN": -5.26, "HSE06": -5.32, "DD-PBE0": -5.7, "HISS": -6.05, "HSE06, relaxed": -5.32}}, "if_it_parts_into_that_vacancy_and_a_distant_ion": {"added_ions_compared_in_this_cell": 2, "formation_energy_of_the_lowest_at_−1_eV": {"r²SCAN": -3.5, "HSE06": -3.42, "DD-PBE0": -3.79, "HISS": -4.08, "HSE06, relaxed": -3.44}, "its_sum_with_the_neutral_vacancy's_eV": {"r²SCAN": 0.1, "HSE06": -0.09, "DD-PBE0": -0.43, "HISS": -0.34, "HSE06, relaxed": -0.11}, "that_sum_over_the_searched_form_at_−1_eV": {"r²SCAN": -1.88, "HSE06": -1.97, "DD-PBE0": -1.99, "HISS": -2.13}, "level_(+1/−1)_with_that_sum,_from_the_conduction_edge_eV": {"r²SCAN": 0.54, "HSE06": 0.34, "DD-PBE0": 0.0, "HISS": 0.03, "HSE06, relaxed": 0.31}}, "notes": ["At charge −1, in r²SCAN, the highest filled level lies over the conduction edge or within 0.3 eV of it, so in a larger cell the band may take its electrons.", "At charge −1, relaxing in HSE06 led to another structure, with a move of 1.4 Å, so that has no value.", "At charge −1, the film doesn't go back once the defect is undone, but in r²SCAN stays 2.12 eV over where it began.", "In r²SCAN, HSE06, DD-PBE0 and HISS it's a shallow donor here, unless the ion can leave its site behind, and this form at −1 is at most metastable."], "note_on_the_runs": "A run of rough relaxations has up to four, with the time of all and the steps of the longest.", "run_times": ["rough r²SCAN relaxations of a search, in our DFT code, 30 runs (162 atoms): 70 to 1,496 s each on 4 vCPUs (AMD EPYC, Intel Xeon).", "relaxations with a learned potential, and not DFT (162 atoms): 6 s on one shared H100.", "r²SCAN relaxation and single point, in our DFT code, 4 runs (162 atoms): 144 to 277 s each on 8 vCPUs (AMD EPYC).", "single points in HSE06, DD-PBE0, HISS, with the search for lower states, in our DFT code, 3 runs (162 atoms): 38 to 67 s each on one H100.", "HSE06 relaxation and single point, in our DFT code, 3 runs (162 atoms): 23 to 30 s each on one H100.", "r²SCAN force constants by finite differences, in our DFT code, 3 runs (162 atoms): 279 to 303 s each on 8 vCPUs (AMD EPYC, Intel Xeon).", "the molecule F₂ in each method, with its modes, in our DFT code (2 atoms): 148 s on 8 vCPUs (AMD EPYC).", "the molecule O₂ in each method, in our DFT code (2 atoms): 46 s on one H200.", "single points in r²SCAN, HSE06, DD-PBE0, HISS, with the search for lower states, in our DFT code (162 atoms): 111 s on one H100.", "single points in HSE06, with the search for lower states, in our DFT code (162 atoms): 37 s on one H100."]}